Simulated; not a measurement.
{"formula": "PtSb2", "space_group": "Pa-3", "property": "sound speeds, the Debye temperature, and rough estimates of the thermal conductivity", "method": {"name": "Christoffel's equation for sound, starting from the crystal as relaxed in revPBE+D3", "program": "dft", "run_in": "revPBE+D3", "by_quantity": ["Debye temperature, longitudinal speed of sound, transverse speed of sound: revPBE+D3, from the elastic constants"], "in_general": "The elastic constants, from strained cells in the ground state's own method, give the speeds and the Debye temperature. Cahill's model gives the conductivity of a glass, and Slack's formula a rough one for the crystal, with no scattering calculated and the anharmonicity guessed from Poisson's ratio. In our test on 51 measured crystals, with r²SCAN's elastic constants, Slack's was typically off by a factor of 2.6, either way. The ground state's own program gives the stresses. Our own scripts fit the elastic constants to them, and apply the published formulas."}, "values": {"longitudinal_sound_speed_of_a_polycrystal_in_km/s": 4.38, "shear_sound_speed_of_a_polycrystal_in_km/s": 2.42, "Debye_mean_of_the_sound_speeds_in_km/s": 2.68, "highest_sound_speed_in_any_direction_in_km/s": 4.72, "lowest_sound_speed_in_any_direction_in_km/s": 2.17, "acoustic_impedance_of_a_polycrystal_in_MRayl": 47.9, "Debye_temperature_from_the_elastic_constants_in_K": 284, "least_lattice_thermal_conductivity_at_300_K_by_Cahill's_model_in_W/(m_K)": 0.61, "lattice_thermal_conductivity_at_300_K_by_Slack's_formula_in_W/(m_K)": null}, "structure": {"cell": {"a": 6.434}, "sites": [["Pt", "4a", 0, 0, 0], ["Sb", "8c", 0.3746, 0.3746, 0.3746]], "relaxed_in": "revPBE+D3", "starting_structure": "a measured one from the Crystallography Open Database"}, "notes_on_the_results": {"notes": ["Sound, from the elastic constants by the DFT code's revPBE+D3: in a polycrystal 4.38 km/s lengthwise and 2.42 in shear, from a bulk modulus of 124 GPa, a shear modulus of 64.3 GPa and a density of 10.94 g/cm³. Its acoustic impedance is 47.9 MRayl.", "The three waves' speeds in km/s are 4.72, 2.17 and 2.17 along a. Over all directions they range from 2.17 to 4.72.", "Debye temperature: 284 K, from a mean speed of 2.68 km/s, which is over the single crystal's directions and weights the slowest waves most.", "Cahill's model gives 0.61 W/(m K) at 300 K for the conductivity that its lattice would have as a glass, which is roughly the least that it could have.", "In revPBE+D3 it is a metal, whose electrons carry and scatter heat, so Slack's estimate is left out."]}, "run_times": {"this_calculation": ["revPBE+D3 relaxation in a fixed cell for the elastic constants, 2 runs (12 atoms, 11×11×11 k-mesh, 4 steps): 96 to 98 s each on 16 vCPUs (AMD EPYC)."]}}